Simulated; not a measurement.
{"formula": "MgCoSi3", "space_group": "Cmmm", "property": "Bader charges", "method": {"name": "r²SCAN, with Bader's analysis of the density", "program": "our DFT code", "known_error": "In our tests on over 100 crystals, our DFT code's and VASP's mean charges of an element differed by 0.01 e in the median, and by about 0.3 e at most, in perchlorates, where our DFT code's match a calculation with all the electrons."}, "notes": ["Sites are numbered by element in the order of the structure's list, and are given only where an element's atoms differ by 0.05 e or more.", "A Bader charge is not an oxidation state: in a salt it's usually smaller, and in an alloy it also counts how the atoms share the space.", "Our own script averages the atoms' charges, and gives any maximum of the density on a bond between two like atoms of a non-metal or metalloid to those atoms.", "Electrons between the atoms, as in an electride, count as an atom's unless the density has a maximum there.", "The remaining notes are on the crystal's structure and ground state.", "r²SCAN puts the magnetic metals Cr, Fe and Co too low in energy beside many of their compounds, so one that has been made can seem unstable, most of all where that element is among its competing phases."], "values": {"mean_charges_e": {"Mg": 1.64, "Co": -1.27, "Si": -0.12}, "charges_of_unlike_sites_e": {"Si1": 0.11, "Si2": 0.22, "Si3": -0.7}, "mean_basin_volumes_Å3": {"Mg": 6.0, "Co": 16.7, "Si": 17.7}}, "structure": {"cell": {"a": 3.737, "b": 21.125, "c": 3.834}, "sites": [["Mg", "4i", 0, 0.1626, 0], ["Co", "4j", 0, 0.3882, 0.5], ["Si", "4i", 0, 0.4443, 0], ["Si", "4j", 0, 0.0556, 0.5], ["Si", "4j", 0, 0.2834, 0.5]], "relaxed_in": "r²SCAN", "starting_structure": "a calculated one from the Alexandria database"}, "ground_state": {"method": "r²SCAN", "program": "our DFT code", "energy_above_hull_meV_per_atom": 138, "magnetic_order": "none"}, "run_times": {"this_property": ["Our DFT code, r²SCAN single point with Bader charges (10 atoms, 640 k-points): 54 s on 4 vCPUs (AMD EPYC)."]}}